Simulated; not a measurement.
{"formula": "Sr3LaCo2O8", "space_group": "Cm", "property": "surface energy and band edges", "of": {"face": "(0 0 1)", "terminations": ["half a plane of O, with Sr2CoO2 at 1.34 Å beneath it as cut", "half a plane of O, with SrLaCoO2 at 1.34 Å beneath it as cut"]}, "method": {"name": "r²SCAN+U (U = 2.3 eV on Co) on a slab", "program": "dft"}, "notes": ["The cut leaves half of one plane on each side, and a face that ends in a whole plane can have very different values.", "The slab's two sides differ, so its energy and stress are their means, and any pair of numbers is in the order of the terminations.", "In the slab, the orbitals that have a U started from the crystal's own filling. The free atoms were slightly shaken. The outer ions' other fillings weren't searched, and one may lie lower.", "The slab is bare and stoichiometric. A learned potential (PET-OMat) chose its cut and starting positions, from which r²SCAN+U relaxed it, with its middle held.", "The remaining notes are on the crystal's structure and ground state.", "The crystal's structure is within 0.1 Å of space group Amm2.", "In our tests on oxides, the gap in r²SCAN with a U missed measured ones by 0.5 eV on average, and was about as often too wide as too narrow.", "r²SCAN+U can choose the wrong magnetic order, or give one to a crystal that really has none.", "With a U, an order of the d orbitals can distort a crystal far more than it really does."], "caution": "Some of these results are doubtful; see the notes after them.", "values": {"mean_surface_energy_J_per_m2": null, "ionisation_energy_eV": null, "electron_affinity_eV": null}, "structure": {"cell": {"a": 12.52, "b": 5.41, "c": 5.368, "beta": 90.03}, "sites": [["Sr", "2a", 0, 0, 0], ["Sr", "2a", 0.2135, 0, 0.4996], ["Sr", "2a", 0.4974, 0, 0.4985], ["La", "2a", 0.7159, 0, 0.9978], ["Co", "2a", 0.3586, 0, 0.9995], ["Co", "2a", 0.8585, 0, 0.4996], ["O", "2a", 0.0116, 0, 0.4974], ["O", "2a", 0.1946, 0, 0.9984], ["O", "2a", 0.5277, 0, 0], ["O", "2a", 0.6997, 0, 0.5016], ["O", "4b", 0.3541, 0.256, 0.2484], ["O", "4b", 0.3556, 0.2558, 0.7499]], "relaxed_in": "r²SCAN+U (U = 2.3 eV on Co)", "starting_structure": "a calculated one from the Materials Project", "slab": {"atoms": 56, "thickness_A": 10.7, "surface_cell": {"a": 5.41, "b": 12.52, "gamma": 90.0}}}, "ground_state": {"method": "r²SCAN+U", "program": "dft", "energy_above_hull_meV_per_atom": 0, "magnetic_order": "antiferromagnetic", "kind_of_order_is_decided_in_this_method": false}, "notes_on_the_results": {"notes": ["The slab, or the cell that it's set against, may not have kept the crystal's state of spins and orbitals. So its figures are unreliable, and none is given as a value.", "The cut breaks 17.7 Sr–O (2.61 to 2.72 Å), 5.9 Co–O (1.88 to 1.93 Å) and 5.9 La–O (2.57 to 2.67 Å) bonds per nm², for the two new faces together.", "The remaining notes are on the crystal's structure and ground state.", "The crystal's relaxation began in space group Amm2 with 14 atoms in the primitive cell, and didn't keep that symmetry."], "on_the_method": {"known_error": "None applies, since it gives no value."}}, "run_times": {"this_property": ["The learned potential PET-OMat, first guess at the structure, which DFT may not use (28 atoms): 12 s on 4 vCPUs (AMD EPYC).", "The learned potential PET-OMat, screening and relaxations of candidate slabs, 4 runs: from 79 s (at most 96 atoms, 1 face) to 5.1 min (at most 200 atoms, 5 faces) on 16 vCPUs, summing to 12 min.", "r²SCAN+U single point, with its SCF unconverged, 2 runs (56 atoms, 36 k-points, spin-polarised, cell with vacuum): 39 to 57 min each on 16 vCPUs (AMD EPYC).", "r²SCAN+U single point, out of memory (56 atoms, 36 k-points, spin-polarised, cell with vacuum): 8 s on 16 vCPUs (AMD EPYC).", "r²SCAN+U single point, out of memory (140 atoms, 44 k-points, spin-polarised, cell with vacuum): 2.4 min on 32 vCPUs (Intel Xeon).", "r²SCAN+U single point, 10 runs (spin-polarised): from 54 s (28 atoms, 126 k-points) to 30 min (140 atoms, 18 k-points, cell with vacuum) on 16 vCPUs (AMD EPYC), summing to 75 min.", "r²SCAN+U single point, 4 runs (140 atoms, spin-polarised, cell with vacuum): from 39 min (18 k-points) to 1.9 h (44 k-points) on 32 vCPUs, summing to 4.2 h.", "r²SCAN+U relaxation in a fixed cell, 8 runs (spin-polarised): from 6.4 min (28 atoms, 126 k-points, 12 steps) to 18 min (84 atoms, 10 k-points, cell with vacuum, 12 steps) on 16 vCPUs, summing to 91 min.", "r²SCAN+U single point with band energies (28 atoms, 60 k-points, bands at 1 k-point, spin-polarised): 41 s on 16 vCPUs (AMD EPYC).", "r²SCAN+U single point with band energies (28 atoms, 18 k-points, bands at 1 k-point, spin-polarised): 57 s on 4 vCPUs (Intel Xeon).", "HSE06 single point with band energies (28 atoms, 18 k-points, bands at 6 k-points, spin-polarised): 3.4 min on 16 vCPUs (AMD EPYC).", "Together these used 211 vCPU-hours.", "These runs were for 6 cuts of its faces together."]}}